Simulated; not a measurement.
{"formula": "NiIn2GeO6", "space_group": "R3", "property": "magnetic ground state among collinear orders", "method": {"name": "r²SCAN+U (U = 2.4 eV on Ni)", "program": "dft", "known_error": "On oxides and halides with a U in our tests, it told rightly whether a magnet has a net moment or is an antiferromagnet in 158 of 184, missed measured ordered moments by 0.3 μB on average, and gave an order to 10 of 11 that really have none. Its competing phases and elements may have used any of our builds. Put on one zero, their energies agreed within 0.13 meV per atom in nine of ten, but about one magnetic run in fifty ended in another state."}, "notes": ["The moments are spins alone, and a site's is that within a sphere whose radius is about 0.4 of its atom's shortest bond.", "A label such as O1 counts that element's sites, in the structure's order.", "In our tests on oxides of divalent Mn or Ni, the gap in r²SCAN with a U was mostly too narrow, by up to 1.8 eV."], "caution": "Some of these results are doubtful; see the notes after them.", "values": {"magnetic_order": "antiferromagnetic", "kind_of_order_is_decided_in_this_method": true, "net_moment_μB_per_formula_unit": 0.0, "site_moments_μB": {"Ni": [1.7, -1.7], "O1": [0.04, -0.04]}, "list_of_orders": [{"order": "the ground state's order (spins opposed in none of the Ni–Ni pairs at 5.25 Å and all at 5.50 Å)", "energy_meV_per_magnetic_atom": -1.6}, {"order": "spins opposed in 2/3 of the Ni–Ni pairs at 5.25 Å and 2/3 at 5.50 Å", "energy_meV_per_magnetic_atom": -1.2}, {"order": "spins opposed in 2/3 of the Ni–Ni pairs at 5.25 Å and 1/3 at 5.50 Å", "energy_meV_per_magnetic_atom": -0.6}, {"order": "parallel spins", "energy_meV_per_magnetic_atom": 0}]}, "structure": {"cell": {"a": 5.249, "c": 13.786}, "sites": [["Ni", "3a", 0, 0, 0], ["In", "3a", 0, 0, 0.2161], ["In", "3a", 0, 0, 0.7192], ["Ge", "3a", 0, 0, 0.506], ["O", "9b", 0.0277, 0.7292, 0.5972], ["O", "9b", 0.0493, 0.3364, 0.1039]], "relaxed_in": "r²SCAN+U (U = 2.4 eV on Ni)", "starting_structure": "a calculated one from the Alexandria database"}, "ground_state": {"method": "r²SCAN+U", "program": "dft", "energy_above_hull_meV_per_atom": 51}, "notes_on_the_results": {"notes": ["By their coarse meshes of k-points, the list's energies can be several meV off.", "Spins are parallel out to 5.25 Å, and opposed in all of the Ni–Ni pairs at 5.50 Å and in all at 7.61 Å. The spins form alternating (001) layers, 4.6 Å apart.", "This is the lowest state found from five collinear starts. The list's distances and energies, per Ni, are from rougher runs with fewer k-points, on the structure relaxed from parallel spins. With the full k-points, and relaxed only where that promised a gain, this state lies 1.6 meV per Ni below parallel spins. Relaxing this order promised next to no gain, so its structure is the one to which the parallel start relaxed. The list leaves out the state without moments, which lies at +2558."]}}